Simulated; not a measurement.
{"series": "Knocking atoms off Si(100)-(2×1), with one Br on each dimer atom, along the normal", "what_changes": "the kicked atoms", "about": "These values are gathered from the members' own records, and the series may have further members that aren't given here. A pair of members is compared in the methods that have both. The methods disagree on it if two put it in opposite orders, each by more than any stated margin, and it's otherwise too close to tell if one is within that margin. Signs are counted likewise. A percentage is null where the mean size is within the margin. Agreement between methods doesn't show that they're right.", "quantities": [{"quantity": "the least kick that takes it off, in eV", "methods_and_checks": ["Molecular dynamics in r²SCAN in VASP, on few k-points, with each threshold found to within 3%. Where surfaces are compared, each has one site, chosen for its few bonds to the host, and beside a foreign atom if any is. It needn't be the easiest site. A group's atoms all get the same velocity, and the threshold for a recoil of just one of them could be quite different. A sample was searched again in other functionals. Three thresholds in r²SCAN were checked against electron-beam damage. A threshold's largest part is the energy to free an atom, which was checked by 24 elements' cohesive energies, without zero-point or spin–orbit terms. In r²SCAN those are a mean of 0.36 eV (6%) off, and the differences between elements 0.51 eV (25%), of which 94% have the right sign. The three thresholds meet the marks that were set beforehand, but those differences miss theirs, of 20%, so a comparison between elemental solids is rough."], "members": [{"member": "Br from atom 72, with 1 bond to Si", "r²SCAN": 4.78}, {"member": "Si from atom 40, with 4 bonds to Si", "note": "It probably has to squeeze past another atom. After a weaker kick it comes back while moving fast sideways, and might then bounce off.", "r²SCAN": 17.1}, {"member": "SiBr from atom 48, with 3 bonds to Si", "note": "A weaker kick tears the group apart, so this doesn't show how strongly its leading atom is held. Its own record lists doubts.", "r²SCAN": 16.9}]}, {"quantity": "the frozen removal energy, in eV", "methods_and_checks": ["In VASP, on few k-points. The energy to take the kicked atoms far away with every atom frozen, theirs and the slab's, as single points on the r²SCAN structure. The slab and the free atoms are each neutral, and each the lowest that a few starting spins led to. The other methods start from r²SCAN's electronic states, and only rVV10 has long-range dispersion. Nothing relaxes, so it's more than a desorption energy. It can't be measured."], "members": [{"member": "Br from atom 72, with 1 bond to Si", "r²SCAN": 3.53, "r²SCAN+rVV10": 3.69, "PBEsol": 3.74, "RPBE": 3.1, "HSE06": 3.45}, {"member": "Si from atom 40, with 4 bonds to Si", "r²SCAN": 8.83, "r²SCAN+rVV10": 9.0, "PBEsol": 8.93, "RPBE": 8.04, "HSE06": 9.0}, {"member": "SiBr from atom 48, with 3 bonds to Si", "note": "Its own record lists doubts.", "r²SCAN": 6.16, "r²SCAN+rVV10": 6.47, "PBEsol": 6.11, "RPBE": 5.21, "HSE06": 6.19}], "agreement": {"margin": 0.1, "all methods": {"on_each_member's_sign": {"agree": 3, "disagree": 0}, "on_each_pair's_order": {"agree": 3, "disagree": 0}}, "r²SCAN+rVV10 against r²SCAN": {"on_each_member's_sign": {"agree": 3, "disagree": 0}, "on_each_pair's_order": {"agree": 3, "disagree": 0}, "mean_difference": 0.213, "mean_absolute_difference_as_percent_of_the_mean_size": 3.5, "mean_absolute_difference_in_changes_between_members_as_percent_of_their_mean_size": 2.8}, "PBEsol against r²SCAN": {"on_each_member's_sign": {"agree": 3, "disagree": 0}, "on_each_pair's_order": {"agree": 3, "disagree": 0}, "mean_difference": 0.0867, "mean_absolute_difference_as_percent_of_the_mean_size": 1.9, "mean_absolute_difference_in_changes_between_members_as_percent_of_their_mean_size": 4.9}, "RPBE against r²SCAN": {"on_each_member's_sign": {"agree": 3, "disagree": 0}, "on_each_pair's_order": {"agree": 3, "disagree": 0}, "mean_difference": -0.723, "mean_absolute_difference_as_percent_of_the_mean_size": 11.7, "mean_absolute_difference_in_changes_between_members_as_percent_of_their_mean_size": 9.8}, "HSE06 against r²SCAN": {"on_each_member's_sign": {"agree": 3, "disagree": 0}, "on_each_pair's_order": {"agree": 3, "disagree": 0}, "mean_difference": 0.04, "mean_absolute_difference_as_percent_of_the_mean_size": 1.5, "mean_absolute_difference_in_changes_between_members_as_percent_of_their_mean_size": 4.7}}}]}